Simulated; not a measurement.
{"formula": "Sc4Rh7Sn6", "space_group": "Im-3m", "property": "optical response and colour of a metal", "method": {"name": "r²SCAN", "program": "dft", "known_error": "In our tests on 21 metals, its reflectance near 633 nm missed the measured one by 4 percentage points in the median, but by 19 to 28 in copper, TiN and AuAl₂, and in an earlier test by 38 in VN."}, "notes": ["The spectrum is that of independent particles, without local fields or spin–orbit coupling. The free electrons' damping isn't calculated, but taken as 0.1 eV. The transitions between bands are smeared by 0.1 eV, and their lifetimes, which would smooth peaks and dips, are left out.", "A reflectance is a flat surface's at normal incidence, and the colour is that of its mirror reflection in daylight. They and ε are means over polarisations. The film is free-standing and has that mean ε, and the sunlight is AM1.5G. The sphere is far smaller than the wavelength, and a value for a range is a mean over photon energy. The dip is the lowest clear local minimum from 390 to 750 nm, and its place is only rough.", "The lowest plasmon is taken as the first energy at which ε₁ rises through zero with an ε₂ under 2, or under 5 if that zero is sharp. The strongest peak of energy loss can lie far higher. Over 8 eV ε₁ often grazes zero, so the plasmon can be many eV wide, and another zero could have counted. Its energy hasn't been tested against measurement."], "values": {"unscreened_plasma_energy_of_free_electrons_eV": 2.82, "lowest_plasmon_eV": 15.14, "interband_onset_eV": null, "reflectance_percent": {"450 nm": 47, "550 nm": 54, "633 nm": 55, "650 nm": 56}, "permittivity_at_633_nm": {"ε1": 3.3, "ε2": 25}, "dip_in_reflectance": {"wavelength_nm": 440, "reflectance_percent": 44}, "interband_ε2": {"0.5 eV": 26, "0.75 eV": 17, "1 eV": 22, "1.25 eV": 27, "1.5 eV": 32, "2 eV": 24, "3 eV": 15, "5 eV": 6.7}, "colour_CIELAB": {"L*": 79, "a*": -2, "b*": 5, "C*": 6}, "sunlight_absorbed_by_an_opaque_piece_percent": 46, "daylight_through_a_10_nm_film_percent": 20, "absorption_of_a_small_sphere_in_water_um2_per_um3": {"400 to 700 nm": 13, "700 to 1350 nm": 3.6}, "mean_interband_ε2_from_800_to_2500_nm": 24}, "structure": {"cell": {"a": 8.527}, "sites": [["Sc", "8c", 0.25, 0.25, 0.25], ["Rh", "2a", 0, 0, 0], ["Rh", "12d", 0.25, 0, 0.5], ["Sn", "12e", 0.312, 0, 0]], "relaxed_in": "r²SCAN", "starting_structure": "a guess, made by putting other elements into another crystal's structure, and relaxing or resizing it with learned potentials"}, "ground_state": {"method": "r²SCAN", "program": "dft", "energy_above_hull_meV_per_atom": 69, "magnetic_order": "none"}, "notes_on_the_results": {"notes": ["The mean ε₁ first rises through zero at 0.62 eV, but with an ε₂ of 20 that is too damped to count as a plasmon. The lowest zero that is sharp, or has little loss, is the plasmon at 15.14 eV.", "Up to 8 eV, the mean ε₂ of the transitions between bands has local peaks of 32 at 1.5 eV, 20 at 3.4 eV and 6.1 at 7.0 eV. It is already over 1 at 0.3 eV, the lowest energy that is looked at, so no onset is given. A clear window, in which it stays under 1 just above the plasmon, is looked for only where the plasmon lies under 5 eV.", "Between 0.5 and 5 eV, a small sphere of it in water absorbs with its most prominent peak at 2.76 eV, where its cross-section for each volume is 21 μm² per μm³ and ε is 0.01 + 13i. By 5 eV that cross-section has risen further, to 73. The sphere's plasmon needs ε₁ near −3.5 and a small ε₂."]}, "run_times": {"this_property": ["r²SCAN single point with independent-particle optics (17 atoms, 6×6×6 k-mesh, 271 bands, k·p interpolation between the k-points): 82 s on 4 vCPUs (AMD EPYC)."]}}